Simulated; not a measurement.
{"formula": "CsAuCl2", "space_group": "R-3m", "property": "electric field gradients and quadrupole couplings", "method": {"name": "r²SCAN+rVV10", "program": "dft", "known_error": "These runs use's own PAW data, which differ from the ground state's."}, "notes": ["The gradients are for atoms at rest. Vzz is the tensor's principal value of largest size. A coupling is the size of eQVzz/h, for the isotope's tabulated quadrupole moment Q (Stone, IAEA, INDC(NDS)-0833, 2021).", "Spin–orbit coupling is left out, which can move the gradients at and beside Au. In our tests it moved some heavy elements' by next to nothing, and Bi's in Bi₂Se₃ by over half.", "The remaining notes are on the crystal's structure and ground state.", "In our tests on compounds of Rh, Ir, Pd, Pt or Au with oxygen or a halogen, the gap in r²SCAN+rVV10 was typically 30 to 50% narrower than HSE06's, which may itself be too wide.", "With spin–orbit coupling a gap in r²SCAN+rVV10 is usually too narrow, so it needn't be nearer the real one than the gap without."], "values": {"sites": {"Cs": {"Vzz_1e21_V_per_m2": 8.68, "asymmetry": 0.0, "isotope": "133Cs", "quadrupole_coupling_size_MHz": 0.72, "highest_NQR_line_MHz": 0.154}, "Au": {"Vzz_1e21_V_per_m2": -41.2, "asymmetry": 0.0, "Vzz_axis": "along c (towards a neighbouring Cl)", "isotope": "197Au", "quadrupole_coupling_size_MHz": 545, "highest_NQR_line_MHz": 272}, "Cl": {"Vzz_1e21_V_per_m2": 17.7, "asymmetry": 0.0, "isotope": "35Cl", "quadrupole_coupling_size_MHz": 35.0, "highest_NQR_line_MHz": 17.5}}}, "structure": {"cell": {"a": 5.621, "c": 20.693}, "sites": [["Cs", "3a", 0, 0, 0], ["Au", "3b", 0, 0, 0.5], ["Cl", "6c", 0, 0, 0.3905]], "relaxed_in": "r²SCAN+rVV10", "starting_structure": "a calculated one from the Alexandria database"}, "ground_state": {"method": "r²SCAN+rVV10", "program": "dft", "energy_above_hull_meV_per_atom": 167, "magnetic_order": "none"}, "notes_on_the_results": {"notes": ["By Löwdin's projections in the DFT code, Au's d orbitals hold 9.68 electrons, and dxy + dx²−y² − (dxz + dyz)/2 − dz² is +0.29, with z along the axis of Vzz. These counts move charge from anions to cations, so they compare only between sites with like neighbours, and to about 0.03 electron. A positive imbalance makes Vzz more positive, but uneven p orbitals, which aren't counted, often outweigh it.", "The gradient at Au is less sure than the known error says. Those of linear gold(I) were 11 to 38% too small, and those of square-planar gold(III) up to 1.9 mm/s off, most of all where the measured one is near zero."]}, "run_times": {"this_property": ["r²SCAN+rVV10 single point with electric field gradients (4 atoms, 245 k-points): 28 s on 4 vCPUs (Intel Xeon).", "r²SCAN+rVV10 single point (4 atoms, 245 k-points): 15 s on 4 vCPUs (Intel Xeon).", "Together these used 2.9 vCPU-minutes."]}}